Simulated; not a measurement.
{"series": "Core levels of the products of the adsorption of the compounds MF6 on bare monoclinic HfO₂(-111)", "what_changes": "the central atom M", "about": "These values are gathered from the members' own records, and the series may have further members that aren't given here. A pair of members is compared in the methods that have both. The methods disagree on it if two put it in opposite orders, each by more than any stated margin, and it's otherwise too close to tell if one is within that margin. Signs are counted likewise. A percentage is null where the mean size is within the margin. Agreement between methods doesn't show that they're right.", "quantities": [{"quantity": "shift of the named atom's line from the free molecule's, in eV", "methods_and_checks": ["Plane-wave PAW DFT in VASP 6.6.1, as the difference of total energies with and without a core hole, corrected on a surface for the hole's periodic images. Each functional takes the same structure, which r²SCAN+rVV10 in our DFT code relaxed, mostly from a learned potential's proposal. Each element's binding energies are tied to one measured line, so the functionals' agreement on their size shows little, and it's their changes between members that test them. The runs have a frozen core, and on our test molecules r²SCAN's 2p shifts of Al, Si, P and S were on average 6 to 7% larger than all-electron PySCF's, by up to 0.6 eV, and some metals' were off by as large a share or more. A small shift whose initial- and final-state parts nearly cancel can be off by a larger one. A member with unlike atoms of an element gives the sort that its note names. Unless the quantity names an element, that atom can be of another element from one member to the next, as the one that binds comes first. Outside metals each face has its own zero, its vacuum level, so a change of binding energy between faces includes that of their potentials, and spectra wouldn't show it as it stands. Members can differ in their site and coverage, and their own records have the known errors."], "members": [{"member": "MoF6", "note": "3d5/2 of Mo in F5Mo, bonded to 5 F, and to 2 O of the surface; counted from free MoF6's Mo bonded to 6 F; its own record has a doubt; its sort is unchecked against measurements. Its energy was slow to settle, probably as electrons drifted into a level that the hole pulls down, so every functional's value may include some or all of that transfer. Its values, but for PBEsol's, are from a second start, which stops sooner, with less transfer of electrons, and where a transfer is real the first may be the better.", "r²SCAN": -3.94, "HSE06": -4.02, "PBEsol": -3.83}, {"member": "WF6", "note": "4f7/2 of W in F5W, bonded to 5 F, and to 2 O of the surface; counted from free WF6's W bonded to 6 F; its own record has a doubt; its sort is unchecked against measurements. Its energy was slow to settle, probably as electrons drifted into a level that the hole pulls down, so every functional's value may include some or all of that transfer.", "r²SCAN": -4.18, "HSE06": -4.26, "PBEsol": -4.04}], "agreement": {"margin": 0.1, "all methods": {"on_each_member's_sign": {"agree": 2, "disagree": 0}, "on_each_pair's_order": {"agree": 1, "disagree": 0}}, "HSE06 against r²SCAN": {"on_each_member's_sign": {"agree": 2, "disagree": 0}, "on_each_pair's_order": {"agree": 1, "disagree": 0}, "mean_difference": -0.08, "mean_absolute_difference_as_percent_of_the_mean_size": 2.0, "mean_absolute_difference_in_changes_between_members_as_percent_of_their_mean_size": 0.0}, "PBEsol against r²SCAN": {"on_each_member's_sign": {"agree": 2, "disagree": 0}, "on_each_pair's_order": {"agree": 1, "disagree": 0}, "mean_difference": 0.125, "mean_absolute_difference_as_percent_of_the_mean_size": 3.1, "mean_absolute_difference_in_changes_between_members_as_percent_of_their_mean_size": 12.5}}}, {"quantity": "F 1s binding energy from the clean face's vacuum level, in eV", "methods_and_checks": ["Plane-wave PAW DFT in VASP 6.6.1, as the difference of total energies with and without a core hole, corrected on a surface for the hole's periodic images. Each functional takes the same structure, which r²SCAN+rVV10 in our DFT code relaxed, mostly from a learned potential's proposal. Each element's binding energies are tied to one measured line, so the functionals' agreement on their size shows little, and it's their changes between members that test them. The runs have a frozen core, and on our test molecules r²SCAN's 2p shifts of Al, Si, P and S were on average 6 to 7% larger than all-electron PySCF's, by up to 0.6 eV, and some metals' were off by as large a share or more. A small shift whose initial- and final-state parts nearly cancel can be off by a larger one. A member with unlike atoms of an element gives the sort that its note names. Unless the quantity names an element, that atom can be of another element from one member to the next, as the one that binds comes first. Outside metals each face has its own zero, its vacuum level, so a change of binding energy between faces includes that of their potentials, and spectra wouldn't show it as it stands. Members can differ in their site and coverage, and their own records have the known errors."], "members": [{"member": "MoF6", "note": "1s of F, bonded to Hf of the surface; its sort is unchecked against measurements", "r²SCAN": 689.09, "HSE06": 688.98, "PBEsol": 689.11}, {"member": "WF6", "note": "1s of F, bonded to 3 Hf of the surface; its sort is unchecked against measurements", "r²SCAN": 690.62, "HSE06": 690.53, "PBEsol": 690.57}], "agreement": {"margin": 0.1, "all methods": {"on_each_member's_sign": {"agree": 2, "disagree": 0}, "on_each_pair's_order": {"agree": 1, "disagree": 0}}, "HSE06 against r²SCAN": {"on_each_member's_sign": {"agree": 2, "disagree": 0}, "on_each_pair's_order": {"agree": 1, "disagree": 0}, "mean_difference": -0.1, "mean_absolute_difference_as_percent_of_the_mean_size": 0.0, "mean_absolute_difference_in_changes_between_members_as_percent_of_their_mean_size": 1.3}, "PBEsol against r²SCAN": {"on_each_member's_sign": {"agree": 2, "disagree": 0}, "on_each_pair's_order": {"agree": 1, "disagree": 0}, "mean_difference": -0.015, "mean_absolute_difference_as_percent_of_the_mean_size": 0.0, "mean_absolute_difference_in_changes_between_members_as_percent_of_their_mean_size": 4.6}}}, {"quantity": "shift from the substrate's own line, of a surface atom that the species has changed, in eV", "methods_and_checks": ["Plane-wave PAW DFT in VASP 6.6.1, as the difference of total energies with and without a core hole, corrected on a surface for the hole's periodic images. Each functional takes the same structure, which r²SCAN+rVV10 in our DFT code relaxed, mostly from a learned potential's proposal. Each element's binding energies are tied to one measured line, so the functionals' agreement on their size shows little, and it's their changes between members that test them. The runs have a frozen core, and on our test molecules r²SCAN's 2p shifts of Al, Si, P and S were on average 6 to 7% larger than all-electron PySCF's, by up to 0.6 eV, and some metals' were off by as large a share or more. A small shift whose initial- and final-state parts nearly cancel can be off by a larger one. A member with unlike atoms of an element gives the sort that its note names. Unless the quantity names an element, that atom can be of another element from one member to the next, as the one that binds comes first. Outside metals each face has its own zero, its vacuum level, so a change of binding energy between faces includes that of their potentials, and spectra wouldn't show it as it stands. Members can differ in their site and coverage, and their own records have the known errors."], "members": [{"member": "MoF6", "note": "4f7/2 of surface Hf bonded to 6 O, and to F of the species; its sort is unchecked against measurements", "r²SCAN": 0.06, "HSE06": 0.08, "PBEsol": 0.04}, {"member": "WF6", "note": "4f7/2 of surface Hf bonded to 5 O, and to 2 F of the species; its sort is unchecked against measurements", "r²SCAN": 0.59, "HSE06": 0.65, "PBEsol": 0.54}], "agreement": {"margin": 0.1, "all methods": {"on_each_member's_sign": {"agree": 1, "disagree": 0, "too_close_to_tell": 1}, "on_each_pair's_order": {"agree": 1, "disagree": 0}}, "HSE06 against r²SCAN": {"on_each_member's_sign": {"agree": 1, "disagree": 0, "too_close_to_tell": 1}, "on_each_pair's_order": {"agree": 1, "disagree": 0}, "mean_difference": 0.04, "mean_absolute_difference_as_percent_of_the_mean_size": 12.3, "mean_absolute_difference_in_changes_between_members_as_percent_of_their_mean_size": 7.5}, "PBEsol against r²SCAN": {"on_each_member's_sign": {"agree": 1, "disagree": 0, "too_close_to_tell": 1}, "on_each_pair's_order": {"agree": 1, "disagree": 0}, "mean_difference": -0.035, "mean_absolute_difference_as_percent_of_the_mean_size": 10.8, "mean_absolute_difference_in_changes_between_members_as_percent_of_their_mean_size": 5.7}}}]}